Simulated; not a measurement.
{"fragment": "Ti(C2H5)F3", "formula": "TiC2H5F3", "face": "Al₃Ti(110)", "about": "Part of a network of reactions for the thermal atomic layer deposition of Al3Ti on itself. The slab was cut from the crystal at rev-vdW-DF2's lattice (a = 3.833, c = 8.610 Å), and is 8.1 Å thick, with its lowest 57% of atoms held and Al outermost. In rev-vdW-DF2 it had the lowest surface energy of 23 endings of 9 low-index faces that aren't polar, each in its smallest cell, at chemical potentials midway between those of the film's equilibria with its two neighbouring solids. In rev-vdW-DF2's tests of this slab with Cl, CO and an adatom, a finer k-mesh than the energies' moved an energy of adsorption by up to 0.03 eV (1.9%), a wider cell (where the site was the same) by 0.007 eV (0.5%), and more held layers by 0.07 eV (4.5%), where the percentages are of those energies' mean size.", "method": "Plane-wave PAW DFT. rev-vdW-DF2 made the structures and vibrations, from starts that learned potentials proposed, and r²SCAN+rVV10, optB88-vdW and RPBE are single points on those structures. optB88-vdW is close kin to rev-vdW-DF2, so their agreement shows little, and RPBE has no dispersion, so it binds large fragments too weakly. A star marks what is adsorbed. Each fragment is alone in its cell on a clean face, where a film that grows is crowded and rough. Energies are electronic, with no zero-point energy unless they say so. The slab is Al66Ti18, with its lowest 48 atoms held, in a cell of 1.40 nm² by 25 Å, with a dipole correction. Its k-mesh is 2×2 shifted for structures and 3×3 shifted for energies, which are extrapolated from a Gaussian smearing of 0.2 eV. Each energy had a search for lower electronic states. rev-vdW-DF2's also tested for a magnet, and the other methods have spin only where it found one. Free molecules and solids were relaxed in rev-vdW-DF2 too, in cells and meshes of their own, and each method has one cutoff for them and the slab. Atoms count as bonded within 1.22 times the sum of their covalent radii plus 0.1 Å, and hollows of different stacking aren't told apart. Wavenumbers are with the slab held still, so by the reduced mass the stretch of a bond to one of its atoms is too low, by up to about half where that atom is much the lighter.", "search": "The learned potential PET-MAD relaxed 112 starts, which were made by docking it at random sites. It then tried 96 changes to the lowest. Another learned potential relaxed 144 more starts. DFT relaxed 4 of the proposed structures.", "known_errors": ["Against 9 binding energies of H, O and small molecules on Ru, Rh and Ir, derived from measurements, the mean absolute error was 0.33 eV (29% of the mean size) in rev-vdW-DF2, 0.49 (43%) in r²SCAN+rVV10, 0.33 (29%) in optB88-vdW and 0.29 (25%) in RPBE. In rev-vdW-DF2, all of them were too strong. RPBE's error is mostly that of NH₃ and two alkanes, which it binds too weakly or not at all. In rev-vdW-DF2, 7 differences between them of over 0.2 eV (0.61 on average) were 25% off, and 100% had the right sign. So rev-vdW-DF2 missed our pass mark (0.2 eV and 25%, with differences under 50% off and 85% right in sign). Trends between faces are barely tested. No measured case had a halogen, a precursor or a large ligand, or was on Mo or a compound.", "In all 26 whole reactions that were checked against tabulated enthalpies (of metal halides, carbonyls and RuO₄), all four methods put the way from the gaseous precursor to the film too far uphill, by a mean 1.6 to 1.9 eV a molecule (47% to 57% of the mean size). Their spread doesn't show this error, and how it's shared among the steps is unknown.", "A random 75 early fragments were searched again, about three times as hard and from another seed. In rev-vdW-DF2 that found a state over 0.1 eV lower (3% of a mean formation energy) in 6 of them, by at most 0.8 eV. The larger ones among them had had about 50 to 65 starts on PET-MAD, where later ones have 112."], "formation_energy_eV": {"reaction": "Ti(solid) + 2 CH4(g) + 3 HF(g) → Ti(C2H5)F3* + 3 H2(g)", "rev-vdW-DF2": -5.1, "r²SCAN+rVV10": -5.49, "optB88-vdW": -5.46, "RPBE": -3.61, "range": "1.88 eV, 38% of their mean size (0.39 eV without RPBE)", "signs": "agree"}, "in_rev-vdW-DF2": {"bonded": "Ti to 4 Al and 1 Ti; C to 1 Al; F to 1 Al (×3)", "bonds_to_the_slab_Å": {"Ti1–Ti(s)": [2.64], "Ti1–Al(s)": [2.76, 2.84, 2.87, 2.88], "C2–Al(s)": [2.2], "F9–Al(s)": [1.88], "F10–Al(s)": [1.86], "F11–Al(s)": [1.87]}, "own_bonds_Å": {"Ti1–C2": 2.34, "Ti1–H3": 2.08, "C2–C5": 1.54, "Ti1–F9": 2.0, "Ti1–F10": 2.02, "Ti1–F11": 2.01}, "bader_charge_e": -1.95, "bader_charges_e": {"Ti1": 1.26, "C2": -0.63, "C5": 0.02, "F9": -0.85, "F10": -0.86, "F11": -0.85}, "work_function_eV": {"clean": 4.3, "with_it": 4.21}, "d_band_centre_of_the_bonded_atoms_when_clean_eV": 1.23, "largest_move_of_a_slab_atom_Å": 0.15, "poses_and_their_eV_above_it_on_the_structures_mesh": [["Ti to 4 Al and 1 Ti; C to 1 Al; F to 1 Al (×3)", 0.0], ["Ti to 4 Al and 1 Ti; C to 1 Al; F to 1 Al (×3)", 0.03]], "structure_Å": "Ti1 0.00 0.00 1.35; C2 1.46 1.58 2.27; H3 0.97 0.85 2.97; H4 2.52 1.29 2.33; C5 1.23 2.97 2.88; H6 0.17 3.25 2.84; H7 1.80 3.75 2.36; H8 1.54 2.99 3.94; F9 -1.34 1.41 1.82; F10 -1.30 -1.47 1.82; F11 1.34 -1.43 1.80; Ti(s) 0.01 -0.03 -1.29; Al(s) 1.40 2.04 0.12; Al(s) -1.41 -2.16 0.09; Al(s) -1.42 2.10 0.07; Al(s) 1.43 -2.15 0.08"}, "run_times": ["a search for a fragment's poses with the learned potential PET-MAD (95 atoms): 986 s on 16 vCPUs (Intel Xeon).", "relaxations with a learned potential, and not DFT (95 atoms): 30 s on one shared H100.", "rev-vdW-DF2 relaxation of a slab, 5 runs (84 to 95 atoms): 22 to 305 s each on 16 vCPUs (AMD EPYC, Intel Xeon).", "rev-vdW-DF2 single point on a slab, with a search for lower electronic states, 3 runs (84 to 95 atoms): 16 to 228 s each on 16 vCPUs (AMD EPYC).", "r²SCAN+rVV10 single point on a slab, with a search for lower electronic states, 2 runs (84 to 95 atoms): 87 to 135 s each on 16 vCPUs (AMD EPYC).", "optB88-vdW single point on a slab, with a search for lower electronic states, 2 runs (84 to 95 atoms): 23 to 38 s each on 16 vCPUs (AMD EPYC).", "RPBE single point on a slab, with a search for lower electronic states, 2 runs (84 to 95 atoms): 21 to 42 s each on 16 vCPUs (AMD EPYC, Intel Xeon).", "rev-vdW-DF2 force constants of an adsorbate by finite differences in the DFT code, 2 runs (95 atoms): 515 to 908 s each on 16 vCPUs (AMD EPYC, Intel Xeon)."]}